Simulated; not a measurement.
{"material": "LaNi₃ on AlGaN₂(000-1)", "family": "contacts to nitride semiconductors", "design": {"semiconductor": "AlGaN2", "face": "(000-1)", "contact": "LaNi3"}, "name": "LaNi₃ on AlGaN₂(000-1)", "semiconductor": "AlGaN2", "semiconductor_face": "(000-1)", "contact": "LaNi3", "contact_structure": "relaxed from COD 1539220", "contact_space_group": "R-3m", "spin": "none, so any magnetic order is left out", "terminating_element": null, "segregated_element": null, "method": "Periodic cells of alternating semiconductor and contact, each with two interfaces and its own orientation of the contact, which takes the strain. The learned potential PET-MAD chose each cell's endings and arrangement. Our DFT code then relaxed all but the semiconductor's middle in r²SCAN (PAW, 480 eV). A barrier joins r²SCAN's Fermi level to the bulk's HSE06 band edges through the electrostatic potential in that middle, with spin–orbit coupling in the valence edge. It is the named face's, and the interface energy is the mean of that face's and the opposite one's. The interface energy is against the bulk semiconductor and the strained contact, whose strain energy is the learned potential's, at the chemical potentials given, which are in the middle of any range that is left free, and against the pure element for any added atoms. That with no reservoir has each cell at the potentials that favour it least, of those that the two crystals allow with the difference between the two mixed elements held as given. A relaxation has settled once its forces are under 0.12 eV/Å and the next step promises under 0.03 eV, or once they are under 0.35 eV/Å and two steps have gained under 0.03 eV.", "check_against_measurements": {"summary": "This method failed its comparison with measurements on such contacts. Against published electron barriers of 13 contacts on GaN and AlN, it was 1.16 eV off (root mean square), though studies of n-type and p-type layers differ by more than that among themselves. Within one study, the difference between two contacts was 1.00 eV off, which is worse than the 0.42 eV of predicting none. AlGaN₂, BN, most compounds and interface energies are unchecked. That comparison came before the search was made to favour stoichiometric faces, and a rerun of most of its cases was still worse than predicting none. The calculated gaps of GaN and AlN are 3.15 and 5.61 eV, against a measured 3.43 (Liu et al., MRS Proceedings) and 6.02 (Physical Review B 82, 075208, 2010). So these values are this method's, and aren't known to be a real contact's.", "properties": {}}, "notes": ["with one cell, the barrier is that of the arrangement found, and another search could give a different one", "across this face the ordered alloy is a stack of pure planes, and each face is tried with only three of its four endings, so which parent compound's layer the contact meets, and a surplus of up to a plane, needn't be a preference", "on this polar face the barrier is rough, as the potential's slope in the semiconductor's middle is followed in a straight line to the face", "every interface is clean and at 0 K; the search lets the outer 3 to 4 Å of each crystal mix, which for a reactive metal can take up most or all of the contact, as that may be only 11 Å thick", "the search is short and can miss the lowest arrangement, and the barriers have no image lowering or band bending", "the k-mesh is shifted to leave out the zone's centre, so states at a band's very edge aren't sampled; a negative barrier means that the Fermi level lies in the band, and its size is rough", "VASP supplied the band edges' small steps from the k-mesh to the true extrema, and the spin–orbit shift", "the two mixed elements' chemical potentials differ as the energies of formation of AlN and GaN do, or as nearly as the contact allows", "in choosing the cells, any more or less N than a stoichiometric face has was priced at whichever end of the semiconductor's range of chemical potentials favours it least", "AlGaN₂ is an ordered crystal, which stands for the alloy with equal parts", "the search could add or remove outer atoms, so the element that meets the contact needn't be the one that usually ends this face"], "electron_barrier_eV": 2.3, "hole_barrier_eV": 1.88, "hse06_band_gap_eV": 4.18, "interface_energy_J_per_m2": 0.65, "interface_energy_with_no_reservoir_J_per_m2": 1.27, "values_are": "means over the cells", "cells_without_a_result": 0, "barrier_standard_error_eV": 0.27, "barrier_standard_error_is": "from the 0.27 eV by which such a contact's cells usually scatter", "chemical_potentials_against_the_elements_eV": {"Al": -2.6, "Ga": -0.65, "N": -0.65, "La": -0.52, "Ni": -0.17}, "cells": [{"contact_face": "(0001)", "contact_strains_percent": [-4.1, -4.1], "area_angstrom2": 60.0, "formula": "Al35Ga28La22N67Ni54", "electron_barrier_eV": 2.3, "hole_barrier_eV": 1.88, "interface_energy_J_per_m2": 0.65, "rough_electron_barrier_at_the_opposite_face_eV": -0.56, "k_mesh": [4, 4, 1], "largest_force_eV_per_angstrom": 0.233, "relaxation_settled": true, "thickest_mixed_layer_angstrom": 0.0, "contact_atoms": 76, "contact_atoms_over_3.6_angstrom_from_the_semiconductors": 63, "structure_from_the_learned_potential": {"lattice_angstrom": [[6.291, 5.448, 0.0], [-7.864, 2.724, 0.0], [1.184, 2.999, 43.564]], "species": ["Ni", "Ni", "Ni", "Ni", "Ni", "Ni", "Ni", "Ni", "Ni", "La", "La", "Ni", "La", "Ni", "N", "Ni", "N", "La", "N", "N", "La", "La", "Al", "Al", "Al", "N", "N", "N", "N", "N", "N", "N", "Al", "Al", "Al", "Al", "Ga", "Ga", "Ga", "N", "N", "N", "N", "N", "N", "N", "Ga", "Ga", "Ga", "Ga", "Al", "Al", "Al", "Al", "Al", "Al", "Al", "N", "N", "N", "N", "N", "N", "N", "Ga", "Ga", "Ga", "Ga", "Ga", "Ga", "Ga", "N", "N", "N", "N", "N", "N", "N", "Al", "Al", "Al", "Al", "Al", "Al", "Al", "N", "N", "N", "N", "N", "N", "N", "Ga", "Ga", "Ga", "Ga", "Ga", "Ga", "Ga", "N", "N", "N", "N", "N", "N", "N", "Al", "Al", "Al", "Al", "Al", "Al", "Al", "N", "N", "N", "N", "N", "N", "N", "Ga", "Ga", "Ga", "Ga", "Ga", "Ga", "Ga", "N", "N", "N", "N", "N", "N", "N", "Al", "Al", "Al", "Al", "Al", "Al", "Al", "N", "N", "N", "N", "N", "N", "N", "La", "La", "La", "La", "Ni", "Ni", "Ni", "Ni", "Ni", "Ni", "Ni", "Ni", "Ni", "Ni", "Ni", "Ni", "La", "La", "La", "Ni", "Ni", "Ni", "Ni", "Ni", "Ni", "Ni", "Ni", "Ni", "Ni", "Ni", "Ni", "La", "La", "La", "Ni", "Ni", "Ni", "La", "La", "La", "Ni", "Ni", "Ni", "Ni", "Ni", "Ni", "Ni", "Ni", "Ni", "Ni", "Ni", "Ni", "La", "La", "La", "Ni", "Ni", "Ni"], "cartesian_positions_angstrom": [[-1.946, 5.15, -16.483], [-3.504, 6.952, -16.466], [-1.128, 7.448, -16.434], [-5.04, 2.498, -16.24], [2.765, 6.078, -16.258], [-2.684, 2.898, -16.267], [-0.352, 3.291, -16.278], [-6.586, 4.263, -16.25], [2.032, 3.814, -16.321], [-1.178, 0.693, -14.815], [-3.846, 5.049, -14.43], [-3.684, 2.065, -14.257], [0.11, 5.625, -14.922], [1.07, 2.968, -14.331], [-3.953, 2.451, -12.404], [-2.013, 6.321, -12.573], [-0.159, 5.56, -12.399], [-1.145, 3.281, -12.595], [1.54, 2.842, -12.495], [-0.703, 0.08, -12.396], [-6.234, 3.086, -13.16], [2.459, 5.243, -12.575], [-0.066, 5.532, -10.529], [1.586, 2.695, -10.658], [6.125, 5.446, -10.581], [1.591, 6.324, -9.908], [-3.119, 3.691, -9.846], [-1.555, 0.921, -9.698], [3.148, 3.61, -9.947], [0.007, 3.645, -9.935], [-6.261, 3.558, -10.142], [-1.593, 6.405, -9.844], [-3.095, 5.476, -10.622], [-1.568, 2.74, -9.552], [-4.491, 2.655, -10.636], [3.171, 5.427, -9.563], [0.132, 3.709, -7.894], [-1.583, 6.35, -7.93], [-6.305, 3.598, -8.106], [-1.556, 2.771, -7.428], [-3.131, 5.473, -7.219], [-4.762, 2.764, -7.275], [3.11, 5.412, -7.448], [1.567, 2.645, -7.297], [-7.766, 2.688, -7.238], [-0.013, 5.464, -7.244], [3.143, 3.48, -7.9], [-1.466, 0.852, -7.688], [-3.242, 3.707, -7.856], [1.468, 6.437, -7.886], [-4.73, 2.734, -5.358], [-3.14, 5.46, -5.327], [-1.571, 2.747, -5.398], [-0.004, 5.448, -5.341], [0.042, -0.015, -5.341], [1.572, 2.695, -5.367], [3.123, 5.432, -5.4], [-6.284, 3.631, -4.799], [3.132, 3.636, -4.848], [-3.141, 3.627, -4.85], [-1.568, 6.353, -4.805], [-1.579, 0.907, -4.921], [-0.0, 3.62, -4.854], [1.58, 6.355, -4.854], [-6.291, 3.632, -2.846], [3.145, 3.632, -2.846], [-3.145, 3.632, -2.846], [-1.573, 6.356, -2.846], [-1.573, 0.908, -2.846], [0.0, 3.632, -2.846], [1.573, 6.356, -2.846], [-4.718, 2.724, -2.178], [-3.145, 5.448, -2.178], [-1.573, 2.724, -2.178], [0.0, 5.448, -2.178], [0.0, 0.0, -2.178], [1.573, 2.724, -2.178], [3.145, 5.448, -2.178], [-4.718, 2.724, -0.286], [-3.145, 5.448, -0.286], [-1.573, 2.724, -0.286], [0.0, 5.448, -0.286], [0.0, 0.0, -0.286], [1.573, 2.724, -0.286], [3.145, 5.448, -0.286], [-6.291, 3.632, 0.286], [3.145, 3.632, 0.286], [-3.145, 3.632, 0.286], [-1.573, 6.356, 0.286], [-1.573, 0.908, 0.286], [0.0, 3.632, 0.286], [1.573, 6.356, 0.286], [-6.291, 3.632, 2.252], [3.145, 3.632, 2.252], [-3.145, 3.632, 2.252], [-1.573, 6.356, 2.252], [-1.573, 0.908, 2.252], [0.0, 3.632, 2.252], [1.573, 6.356, 2.252], [-4.718, 2.724, 2.919], [-3.145, 5.448, 2.919], [-1.573, 2.724, 2.919], [0.0, 5.448, 2.919], [0.0, 0.0, 2.919], [1.573, 2.724, 2.919], [3.145, 5.448, 2.919], [-4.718, 2.723, 4.812], [-3.144, 5.446, 4.811], [-1.57, 2.726, 4.81], [0.002, 5.449, 4.812], [0.001, 0.001, 4.812], [1.572, 2.722, 4.812], [3.146, 5.452, 4.81], [-6.29, 3.629, 5.393], [3.145, 3.634, 5.38], [-3.146, 3.627, 5.389], [-1.572, 6.354, 5.385], [-1.573, 0.912, 5.39], [0.0, 3.634, 5.392], [1.573, 6.356, 5.398], [3.14, 3.636, 7.328], [-3.145, 3.618, 7.345], [-1.576, 6.356, 7.34], [-1.57, 0.921, 7.346], [0.006, 3.643, 7.351], [1.576, 6.358, 7.358], [-6.294, 3.624, 7.355], [-3.157, 5.439, 7.984], [1.576, 2.723, 8.002], [3.155, 5.448, 8.018], [6.277, 5.443, 8.009], [-1.563, 2.737, 8.031], [-0.002, 5.461, 8.028], [-4.716, 2.722, 8.039], [-3.19, 5.435, 9.848], [3.203, 5.424, 9.891], [1.598, 2.687, 9.879], [-0.038, 5.496, 9.91], [-1.503, 2.768, 9.917], [6.245, 5.423, 9.898], [-4.753, 2.737, 9.928], [-6.331, 3.611, 10.49], [-1.629, 6.341, 10.525], [0.066, 3.661, 10.545], [3.138, 3.623, 10.553], [-1.566, 0.954, 10.576], [-3.129, 3.632, 10.586], [1.609, 6.34, 10.587], [-3.1, 1.907, 12.414], [1.417, 4.499, 12.416], [-2.627, 5.528, 12.736], [0.685, 0.944, 12.802], [-0.985, 3.176, 14.539], [-4.922, 4.53, 14.575], [-5.64, 2.208, 14.597], [3.688, 4.119, 14.621], [-0.234, 5.422, 14.626], [-1.73, 0.911, 14.653], [-1.763, 7.26, 14.695], [1.322, 3.489, 14.742], [-3.298, 2.852, 14.752], [-1.959, 2.281, 16.663], [-0.407, 6.79, 16.666], [2.729, 3.143, 16.668], [-2.553, 5.007, 16.57], [0.595, 1.334, 16.585], [2.173, 5.898, 16.434], [4.75, 4.989, 16.698], [0.014, 4.077, 16.686], [-4.703, 3.194, 16.687], [-0.984, 3.17, 18.714], [-5.698, 2.255, 18.697], [3.727, 4.079, 18.698], [-1.772, 0.908, 18.692], [-0.193, 5.444, 18.692], [-4.916, 4.536, 18.71], [-3.337, 2.716, 18.659], [-1.765, 7.254, 18.685], [1.378, 3.621, 18.666], [-2.555, 4.992, 20.114], [0.586, 1.352, 20.124], [2.166, 5.894, 20.074], [-2.039, 2.264, 20.915], [-0.46, 6.798, 20.917], [2.688, 3.175, 20.918], [4.773, 4.986, 21.724], [0.072, 4.085, 21.702], [-4.649, 3.164, 21.694], [-0.736, 1.817, 23.128], [0.849, 6.346, 23.133], [-3.867, 5.448, 23.156], [-3.085, 1.359, 23.146], [-1.509, 5.893, 23.148], [1.648, 2.273, 23.123], [-2.3, 3.63, 23.138], [-7.013, 2.706, 23.134], [2.429, 4.535, 23.161], [-2.55, 4.985, 25.202], [0.593, 1.374, 25.096], [2.151, 5.908, 25.19], [4.782, 4.988, 25.284], [0.072, 4.072, 25.215], [-4.664, 3.181, 25.188], [-2.093, 2.306, 25.179], [-0.436, 6.726, 25.183], [2.733, 3.204, 25.208]]}, "structure_relaxed_in_r2scan": {"lattice_angstrom": [[6.291, 5.448, 0.0], [-7.864, 2.724, 0.0], [1.061, 2.941, 43.763]], "species": ["Ni", "Ni", "Ni", "Ni", "Ni", "Ni", "Ni", "Ni", "Ni", "La", "La", "Ni", "La", "Ni", "N", "Ni", "N", "La", "N", "N", "La", "La", "Al", "Al", "Al", "N", "N", "N", "N", "N", "N", "N", "Al", "Al", "Al", "Al", "Ga", "Ga", "Ga", "N", "N", "N", "N", "N", "N", "N", "Ga", "Ga", "Ga", "Ga", "Al", "Al", "Al", "Al", "Al", "Al", "Al", "N", "N", "N", "N", "N", "N", "N", "Ga", "Ga", "Ga", "Ga", "Ga", "Ga", "Ga", "N", "N", "N", "N", "N", "N", "N", "Al", "Al", "Al", "Al", "Al", "Al", "Al", "N", "N", "N", "N", "N", "N", "N", "Ga", "Ga", "Ga", "Ga", "Ga", "Ga", "Ga", "N", "N", "N", "N", "N", "N", "N", "Al", "Al", "Al", "Al", "Al", "Al", "Al", "N", "N", "N", "N", "N", "N", "N", "Ga", "Ga", "Ga", "Ga", "Ga", "Ga", "Ga", "N", "N", "N", "N", "N", "N", "N", "Al", "Al", "Al", "Al", "Al", "Al", "Al", "N", "N", "N", "N", "N", "N", "N", "La", "La", "La", "La", "Ni", "Ni", "Ni", "Ni", "Ni", "Ni", "Ni", "Ni", "Ni", "Ni", "Ni", "Ni", "La", "La", "La", "Ni", "Ni", "Ni", "Ni", "Ni", "Ni", "Ni", "Ni", "Ni", "Ni", "Ni", "Ni", "La", "La", "La", "Ni", "Ni", "Ni", "La", "La", "La", "Ni", "Ni", "Ni", "Ni", "Ni", "Ni", "Ni", "Ni", "Ni", "Ni", "Ni", "Ni", "La", "La", "La", "Ni", "Ni", "Ni"], "cartesian_positions_angstrom": [[-1.817, 5.194, -16.552], [-3.383, 6.996, -16.516], [-1.004, 7.502, -16.507], [-4.91, 2.543, -16.315], [2.894, 6.123, -16.338], [-2.563, 2.948, -16.29], [-0.226, 3.346, -16.325], [-6.46, 4.308, -16.344], [2.158, 3.858, -16.388], [-1.046, 0.736, -14.863], [-3.73, 5.06, -14.403], [-3.602, 2.137, -14.295], [0.275, 5.718, -14.99], [1.275, 2.981, -14.419], [-3.903, 2.403, -12.386], [-2.026, 6.299, -12.628], [-0.022, 5.653, -12.464], [-0.888, 3.32, -12.85], [1.6, 2.832, -12.518], [-0.602, 0.174, -12.427], [-6.164, 3.057, -13.214], [2.593, 5.276, -12.711], [-0.048, 5.558, -10.604], [1.615, 2.703, -10.696], [6.153, 5.463, -10.623], [1.582, 6.345, -9.869], [-3.15, 3.706, -9.808], [-1.558, 0.926, -9.712], [3.144, 3.612, -9.909], [0.006, 3.651, -9.975], [-6.252, 3.575, -10.115], [-1.584, 6.412, -9.875], [-3.104, 5.478, -10.703], [-1.607, 2.743, -9.929], [-4.483, 2.658, -10.652], [3.161, 5.431, -9.65], [0.068, 3.678, -7.964], [-1.586, 6.359, -7.97], [-6.287, 3.601, -8.112], [-1.552, 2.772, -7.308], [-3.13, 5.47, -7.219], [-4.745, 2.76, -7.258], [3.126, 5.428, -7.404], [1.553, 2.666, -7.302], [-7.786, 2.705, -7.243], [-0.02, 5.448, -7.253], [3.145, 3.495, -7.923], [-1.471, 0.91, -7.752], [-3.189, 3.681, -7.877], [1.472, 6.426, -7.898], [-4.728, 2.736, -5.368], [-3.139, 5.459, -5.346], [-1.566, 2.744, -5.384], [-0.004, 5.444, -5.365], [0.034, -0.008, -5.362], [1.566, 2.703, -5.391], [3.134, 5.438, -5.419], [-6.285, 3.635, -4.79], [3.134, 3.636, -4.831], [-3.143, 3.633, -4.815], [-1.566, 6.356, -4.794], [-1.576, 0.905, -4.86], [0.007, 3.628, -4.816], [1.58, 6.356, -4.834], [-6.291, 3.632, -2.846], [3.145, 3.632, -2.846], [-3.145, 3.632, -2.846], [-1.573, 6.356, -2.846], [-1.573, 0.908, -2.846], [0.0, 3.632, -2.846], [1.573, 6.356, -2.846], [-4.718, 2.724, -2.178], [-3.145, 5.448, -2.178], [-1.573, 2.724, -2.178], [0.0, 5.448, -2.178], [0.0, 0.0, -2.178], [1.573, 2.724, -2.178], [3.145, 5.448, -2.178], [-4.718, 2.724, -0.286], [-3.145, 5.448, -0.286], [-1.573, 2.724, -0.286], [0.0, 5.448, -0.286], [0.0, 0.0, -0.286], [1.573, 2.724, -0.286], [3.145, 5.448, -0.286], [-6.291, 3.632, 0.286], [3.145, 3.632, 0.286], [-3.145, 3.632, 0.286], [-1.573, 6.356, 0.286], [-1.573, 0.908, 0.286], [0.0, 3.632, 0.286], [1.573, 6.356, 0.286], [-6.291, 3.632, 2.252], [3.145, 3.632, 2.252], [-3.145, 3.632, 2.252], [-1.573, 6.356, 2.252], [-1.573, 0.908, 2.252], [0.0, 3.632, 2.252], [1.573, 6.356, 2.252], [-4.718, 2.724, 2.919], [-3.145, 5.448, 2.919], [-1.573, 2.724, 2.919], [0.0, 5.448, 2.919], [0.0, 0.0, 2.919], [1.573, 2.724, 2.919], [3.145, 5.448, 2.919], [-4.72, 2.723, 4.824], [-3.146, 5.446, 4.824], [-1.571, 2.725, 4.824], [0.002, 5.45, 4.825], [0.0, 0.001, 4.826], [1.572, 2.722, 4.826], [3.146, 5.452, 4.824], [-6.29, 3.629, 5.384], [3.145, 3.634, 5.368], [-3.147, 3.628, 5.376], [-1.573, 6.355, 5.372], [-1.572, 0.911, 5.379], [0.002, 3.635, 5.378], [1.574, 6.358, 5.384], [3.139, 3.634, 7.337], [-3.148, 3.616, 7.351], [-1.577, 6.359, 7.346], [-1.57, 0.918, 7.358], [0.01, 3.642, 7.357], [1.579, 6.362, 7.365], [-6.293, 3.623, 7.37], [-3.155, 5.438, 7.958], [1.578, 2.722, 7.985], [3.152, 5.445, 7.994], [6.279, 5.443, 7.993], [-1.562, 2.738, 7.998], [-0.0, 5.463, 7.995], [-4.715, 2.722, 8.025], [-3.181, 5.428, 9.839], [3.187, 5.413, 9.897], [1.6, 2.697, 9.895], [-0.041, 5.499, 9.896], [-1.503, 2.77, 9.903], [6.244, 5.425, 9.91], [-4.747, 2.732, 9.948], [-6.331, 3.613, 10.473], [-1.631, 6.337, 10.488], [0.062, 3.669, 10.494], [3.149, 3.615, 10.522], [-1.573, 0.953, 10.516], [-3.124, 3.626, 10.547], [1.606, 6.339, 10.557], [-2.987, 1.889, 12.434], [1.257, 4.577, 12.471], [-2.786, 5.602, 12.75], [0.828, 0.918, 12.854], [-0.993, 3.173, 14.606], [-4.917, 4.529, 14.634], [-5.633, 2.184, 14.64], [3.662, 4.139, 14.656], [-0.267, 5.413, 14.692], [-1.725, 0.911, 14.709], [-1.775, 7.263, 14.72], [1.32, 3.503, 14.767], [-3.313, 2.82, 14.768], [-1.971, 2.276, 16.746], [-0.429, 6.802, 16.735], [2.72, 3.174, 16.738], [-2.57, 4.992, 16.577], [0.593, 1.348, 16.604], [2.152, 5.89, 16.477], [4.738, 4.996, 16.772], [-0.001, 4.07, 16.776], [-4.698, 3.164, 16.765], [-0.988, 3.166, 18.802], [-5.708, 2.255, 18.776], [3.728, 4.074, 18.774], [-1.775, 0.899, 18.768], [-0.202, 5.441, 18.76], [-4.922, 4.529, 18.771], [-3.343, 2.714, 18.756], [-1.772, 7.251, 18.768], [1.372, 3.618, 18.762], [-2.558, 4.987, 20.196], [0.575, 1.352, 20.214], [2.167, 5.89, 20.166], [-2.04, 2.263, 21.011], [-0.462, 6.801, 21.008], [2.688, 3.175, 21.006], [4.772, 4.983, 21.84], [0.067, 4.088, 21.792], [-4.656, 3.168, 21.77], [-0.737, 1.81, 23.238], [0.847, 6.345, 23.243], [-3.868, 5.437, 23.265], [-3.088, 1.351, 23.252], [-1.515, 5.888, 23.262], [1.639, 2.264, 23.225], [-2.303, 3.624, 23.259], [-7.018, 2.698, 23.27], [2.422, 4.53, 23.287], [-2.538, 4.988, 25.32], [0.574, 1.365, 25.218], [2.155, 5.918, 25.304], [4.774, 4.969, 25.474], [0.073, 4.065, 25.352], [-4.664, 3.167, 25.302], [-2.095, 2.288, 25.293], [-0.445, 6.684, 25.321], [2.732, 3.179, 25.314]]}}], "notes_on_the_results": {"notes": ["the search could add or remove atoms at the chemical potentials given, as if from a reservoir, and the interface energy includes what that gained; had the two crystals been their only source, with pure elements left over or the alloy's proportions shifted, the same cells would give 1.27 J/m², or less if those elements reacted in turn"]}, "run_times": ["structure search with the learned potential PET-MAD, 2 runs (206 to 208 atoms): 1,008 to 1,294 s each on 16 vCPUs (AMD EPYC).", "r²SCAN relaxation in our DFT code (206 atoms): 894 s on 16 vCPUs (Intel Xeon).", "r²SCAN single point in our DFT code (206 atoms): 12,482 s on 16 vCPUs (Intel Xeon)."]}